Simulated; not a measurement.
{"formula": "Tl2Y2PaSe6", "space_group": "C2/m", "property": "magnetic ground state among collinear orders", "method": {"name": "r²SCAN+rVV10", "program": "dft", "known_error": "On compounds of Ce, Yb and the actinides in our tests, it told rightly whether a magnet has a net moment or is an antiferromagnet in 29 of 41, and gave moments to 30 of 43 that have no magnetic order. Its competing phases and elements may have used any of our builds. Put on one zero, their energies agreed within 0.13 meV per atom in nine of ten, but about one magnetic run in fifty ended in another state."}, "notes": ["The moments are spins alone, and a site's is that within a sphere whose radius is about 0.4 of its atom's shortest bond.", "The values with spin–orbit coupling rest on a further run, with no atom moved and the spins started along c. All the others leave it out.", "Few compounds of Pa have been made, so a missing competing phase is likelier than usual.", "A partly filled 5f shell has several states in r²SCAN, and a calculation can end in one that is up to 0.1 eV per atom above the lowest, with another gap and another ranking of the magnetic orders.", "The moments on protactinium are the spins alone, without the orbital moment, which opposes the spin and is usually as large or larger. The real moments on protactinium, and their order, may be quite different, or they may vanish.", "r²SCAN puts the filled 5f levels of protactinium too high and the empty ones too low, so the real gap may be much wider than r²SCAN's.", "With spin–orbit coupling a gap in r²SCAN+rVV10 is usually too narrow, so it needn't be nearer the real one than the gap without."], "caution": "Some of these results are doubtful; see the notes after them.", "values": {"magnetic_order": "ferromagnetic", "kind_of_order_is_decided_in_this_method": false, "net_moment_μB_per_formula_unit": 1.0, "magnetisation_T": 0.034, "site_moments_μB": {"Pa": 0.96}, "with_spin_orbit": {"sizes_of_spin_moments_μB": {"Pa": 0.88}, "net_spin_moment_μB_per_formula_unit": 0.93}, "without_it_on_the_same_k_points": {"sizes_of_spin_moments_μB": {"Pa": 0.96}, "net_spin_moment_μB_per_formula_unit": 1.0}, "list_of_orders": [{"order": "spins opposed in none of the Pa–Pa pairs at 7.18 Å and all at 8.06 Å", "energy_meV_per_magnetic_atom": 0.0}, {"order": "parallel spins", "energy_meV_per_magnetic_atom": 0}, {"order": "spins opposed in 2/3 of the Pa–Pa pairs at 7.18 Å and none at 8.06 Å", "energy_meV_per_magnetic_atom": 2.1}, {"order": "spins opposed in 2/3 of the Pa–Pa pairs at 7.18 Å and all at 8.06 Å", "energy_meV_per_magnetic_atom": 2.2}]}, "structure": {"cell": {"a": 7.17, "b": 12.44, "c": 8.064, "beta": 107.38}, "sites": [["Tl", "4g", 0, 0.167, 0], ["Y", "4h", 0, 0.3331, 0.5], ["Pa", "2c", 0, 0, 0.5], ["Se", "4i", 0.2635, 0, 0.2939], ["Se", "8j", 0.2347, 0.1662, 0.7055]], "relaxed_in": "r²SCAN+rVV10", "starting_structure": "a calculated one from the Alexandria database"}, "ground_state": {"method": "r²SCAN+rVV10", "program": "dft", "energy_above_hull_meV_per_atom": 24}, "notes_on_the_results": {"notes": ["By their coarse meshes of k-points, the list's energies can be several meV off.", "The magnetic order is undecided, since the lowest states are too close to rank with confidence. One of them has opposed spins and no net moment, and the values are for another.", "This is the lowest state found from seven collinear starts. The list's distances and energies, per Pa, are from rougher runs with fewer k-points, on the structure relaxed from parallel spins. With the full k-points, and relaxed only where that promised a gain, the best other state lies within 0.1 meV per Pa of it. In the rougher runs, an opposed order at +2.5 meV per Pa has a gap in r²SCAN+rVV10 that is 0.07 eV wider than parallel spins'. The list leaves out the state without moments, which lies at +450."]}}